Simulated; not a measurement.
{"title": "Selective deposition: the packing of a layer of MeSO₃H [methanesulfonic acid] on bare Cu(111)", "series": [{"series": "Selective deposition: a layer of MeSO₃H [methanesulfonic acid] on each surface", "what_changes": "the surface"}, {"series": "Selective deposition: a layer of each inhibitor on bare Cu(111)", "what_changes": "the inhibitor"}], "layer": "a layer of CH₃SO₃ from MeSO₃H, held by O–Cu bonds", "equation": "MeSO₃H → CH₃SO₃* + ½ H₂", "notation": "A star marks what is bound to the surface.", "method": {"slab": "The slab was cut from the bulk crystal, with 4 atomic layers. The lowest 2 are held at the bulk's places. Its pattern was then repeated in a wider cell. For this record DFT relaxed all but the 54 held atoms of the slab's 108 (Cu₁₀₈), in a periodic cell of 13.08 by 13.08 Å at 120° (1.48 nm²) that is 25 Å high.", "dft": "Plane-wave PAW DFT, with a cutoff of 540 eV (around which the plane waves fade out), a 2×2 mesh of k-points shifted from Γ by 0.5 and 0.5 of a step, Gaussian smearing of 0.2 eV and a dipole correction. Each gas is one molecule in a box, at the same cutoff. Structures were converged on r²SCAN+rVV10's own forces, nearly always to 0.04 eV/Å, and to 0.1 unless a doubt says otherwise, by our optimiser, in which a learned potential only chooses the next point. Each energy is then a single point with a search for lower electronic states, magnetic ones included. The values in optB88-vdW, rev-vdW-DF2 and RPBE are such single points on r²SCAN+rVV10's structures, and not those methods' own minima or saddles. RPBE has no dispersion term, so can put a state that dispersion binds, as it does a large adsorbed molecule, far too high.", "form": "Its form is the product of a first reaction on the clean face: scission of its O–H bond. Our rule on r²SCAN+rVV10's rates picked it as the likeliest to last, of the forms that were calculated. The hydrogen that it leaves on the face is taken to go as H₂, with no barrier calculated. The fragment may well go on to lose more, which this layer leaves out.", "search": "Molecules were added one at a time, from 870 starts in all, which the potential PET-MAD (PET-MAD-S 1.6, learned from r²SCAN without spin), with D3(BJ) added, relaxed and ranked. The molecules could change their sites, and evenly spaced starts were tried too. The best were also annealed from 450 K with a second learned potential. At each listed coverage DFT took a few steps from the best few of each search, and relaxed the lowest. A lower packing may exist.", "lower_forms": "In r²SCAN+rVV10, the search for a precursor's reactions on this layer found the layer with a hole 0.38 eV lower. In r²SCAN+rVV10, the search for a molecule's loss from this layer found the cell with 8 molecules 0.16 eV lower. DFT relaxed each such form, in which molecules or protons have moved. The energies below are the lowest forms', but the structures, their other properties and the run times are the first search's. RPBE wasn't run on all those forms, so some energies lack it."}, "known_errors": ["This method's transition states missed our check against measurements: r²SCAN+rVV10 put 18 of 19, mostly of small molecules on silicon and metals, lower against the gas than experiments do, and was off by 0.38 eV on average (76% of their mean size, or 3.7 decades in a rate at 250 °C), and rev-vdW-DF2 by 0.30 eV (59%). A second check judged r²SCAN+rVV10's mean errors by pass marks that we fixed beforehand. Its measurements are mostly of small molecules, and its desorptions mostly of weakly bound ones, near 200 K. The 55 free-energy barriers to desorption from metals were 22% off, mostly too high, which passes, but is no better than guessing one value for all (rev-vdW-DF2 was 30% off, mostly too low, and misses). Without Au and Ag r²SCAN+rVV10's error is 32%, which would miss. The 31 on bare oxides and graphite were 18% off, which passes (rev-vdW-DF2 was 29% off, and misses). The 20 prefactors of desorption were 1.5 decades off, mostly too high, which only just passes, but is no better than guessing one value for all. The 16 free-energy barriers to a first reaction on metals were 26% off, mostly too low, which misses (rev-vdW-DF2 was 26% off, mostly too low, and misses). The 14 free-energy barriers to a layer's decomposition on metals were 51% off, mostly too high, which misses, and is no better than guessing one value for all (rev-vdW-DF2 was 50% off, and misses). The worst was four times too high, in a perfect layer that left its fragments no free site, and 3 more layers gave no value. The 10 chances that a precursor reacts at a collision were 4.2 decades off, too high in 8, which misses, and is no better than guessing one value for all (rev-vdW-DF2 was 4.0 decades off, too high in 8, and misses). About half of those references are our estimates from the dose that saturates a face, whereas the calculation is for its best site. The 12 chances that H₂ or CH₄ reacts at a collision with a metal were 1.6 decades off, too high in 12, which passes (rev-vdW-DF2 was 1.0 decades off, too high in 10, and passes). The 43 full layers' densities were 27% off, which misses. On metals the outcome was right for 42 of 43 molecules that react on heating, and 18 of 27 that leave whole, which misses. Another 5 of its slowest cases hadn't ended. No rate was checked for a precursor of Mo, Ru or Hf, on a native oxide, or for any precursor on a layer.", "Of 30 random early layers that were searched again, twice as hard and from another seed, 28 (nine on conductors) were compared in r²SCAN+rVV10, as the other two had since been given another form. The full layer's count changed in 10 (36%), by one molecule in seven and by two in three, so its density is rough. At the same coverage the mean energy of adding moved by 0.05 eV on average (4% of its mean size), either way. The first molecule's moved by over 0.1 eV in five, and by 0.69 eV (32%) at most.", "Every molecule takes one form, that of the first on the clean face, and counts only if it lies about as close to the face as that. Later reactions, such as further bonds to the face or cross-links, are left out, as are the barriers to adding each molecule. The cell holds a whole number of molecules, so the density comes in steps of 0.67 per nm². A real layer has disorder and gaps that so small a cell can't show.", "Energies are electronic ones, extrapolated to no smearing, with no zero-point, thermal or entropy terms and no spin–orbit coupling. They hold for this slab and coverage, and the slab's size wasn't varied for this case.", "These are calculated steps on ideal slabs, and no forecast of whether or where a film grows, even where the methods agree. A rule that we built on such steps called 22 of 50 published cases of selective deposition rightly (44%), where always saying “no selectivity” gets 25."], "coverages": {"about": "An energy of adding is the equation's, for each molecule that was added since the row before, and is negative where that is favourable. Heights are those of each molecule's top atom above the clean face's four highest heavy atoms. The hidden share and the widest opening (a circle's diameter) are of the molecules' van der Waals spheres, seen from straight above. The spacing is the mean distance to the nearest molecule's foot. Charges are Bader's, for each molecule's largest fragment. All but the energies are r²SCAN+rVV10's.", "in_order": [{"molecules": 0, "per_nm2": 0.0, "dipole_e_Å": 0.01, "work_function_eV": 4.95}, {"molecules": 1, "per_nm2": 0.7, "energy_of_adding_eV": {"r²SCAN+rVV10": -1.39, "rev-vdW-DF2": -0.95, "optB88-vdW": -1.07, "RPBE": 0.04}, "bonds_to_the_face": {"O–Cu": {"for_each_molecule": 3.0, "mean_Å": 2.09}}, "heights_Å": [4.7], "spacing_Å": 13.1, "hidden_share": 0.14, "widest_opening_Å": 9.7, "charge_e": -0.71, "dipole_e_Å": 0.57, "work_function_eV": 4.27}, {"molecules": 2, "per_nm2": 1.3, "bonds_to_the_face": {"O–Cu": {"for_each_molecule": 3.0, "mean_Å": 2.1}}, "heights_Å": [4.7, 4.7], "spacing_Å": 4.3, "hidden_share": 0.27, "widest_opening_Å": 8.0, "charge_e": -0.71, "dipole_e_Å": 0.97, "work_function_eV": 3.78}, {"molecules": 3, "per_nm2": 2.0, "bonds_to_the_face": {"O–Cu": {"for_each_molecule": 3.0, "mean_Å": 2.11}}, "heights_Å": [4.7, 4.7, 4.7], "spacing_Å": 4.9, "hidden_share": 0.41, "widest_opening_Å": 7.3, "charge_e": -0.72, "dipole_e_Å": 1.32, "work_function_eV": 3.36}, {"molecules": 4, "per_nm2": 2.7, "bonds_to_the_face": {"O–Cu": {"for_each_molecule": 2.8, "mean_Å": 2.11}}, "heights_Å": [4.1, 4.7, 4.7, 4.7], "spacing_Å": 4.7, "hidden_share": 0.56, "widest_opening_Å": 3.8, "charge_e": -0.72, "dipole_e_Å": 1.18, "work_function_eV": 3.52}, {"molecules": 5, "per_nm2": 3.4, "bonds_to_the_face": {"O–Cu": {"for_each_molecule": 2.8, "mean_Å": 2.11}}, "heights_Å": [4.1, 4.7, 4.7, 4.7, 4.7], "spacing_Å": 4.4, "hidden_share": 0.69, "widest_opening_Å": 3.8, "charge_e": -0.71, "dipole_e_Å": 1.15, "work_function_eV": 3.56}, {"molecules": 6, "per_nm2": 4.0, "bonds_to_the_face": {"O–Cu": {"for_each_molecule": 2.5, "mean_Å": 2.07}}, "heights_Å": [4.5, 4.5, 4.6, 4.7, 4.7, 4.7], "spacing_Å": 4.5, "hidden_share": 0.82, "widest_opening_Å": 2.1, "charge_e": -0.71, "dipole_e_Å": 1.03, "work_function_eV": 3.69}, {"molecules": 7, "per_nm2": 4.7, "bonds_to_the_face": {"O–Cu": {"for_each_molecule": 2.7, "mean_Å": 2.09}}, "heights_Å": [4.3, 4.3, 4.6, 4.6, 4.6, 4.6, 4.7], "spacing_Å": 4.3, "hidden_share": 0.93, "widest_opening_Å": 1.4, "charge_e": -0.7, "dipole_e_Å": 0.85, "work_function_eV": 3.9}, {"molecules": 8, "per_nm2": 5.4, "is": "the full layer", "energy_of_adding": "In r²SCAN+rVV10 it's -0.65 eV between the first search's packings, and -0.81 between the lowest forms found. What lowered one of the two cells may lower the other too, so it probably lies between those.", "bonds_to_the_face": {"O–Cu": {"for_each_molecule": 2.5, "mean_Å": 2.07}}, "heights_Å": [4.5, 4.6, 4.6, 4.6, 4.6, 4.7, 4.9, 4.9], "spacing_Å": 4.0, "hidden_share": 0.98, "widest_opening_Å": 0.8, "charge_e": -0.69, "dipole_e_Å": 0.71, "work_function_eV": 4.06}, {"molecules": 9, "per_nm2": 6.1, "is": "one more than the full layer", "energy_of_adding": "In r²SCAN+rVV10 it's +0.35 eV between the first search's packings, and +0.50 between the lowest forms found. What lowered one of the two cells may lower the other too, so it probably lies between those.", "bonds_to_the_face": {"O–Cu": {"for_each_molecule": 2.7, "mean_Å": 2.06}}, "heights_Å": [4.5, 4.5, 4.5, 4.6, 4.6, 4.6, 5.0, 5.0, 5.0], "spacing_Å": 3.9, "hidden_share": 1.0, "widest_opening_Å": 0.0, "charge_e": -0.67, "dipole_e_Å": 0.84, "work_function_eV": 3.9}]}, "full_layer": {"criterion": "By our own criterion the layer is full once further molecules would each gain over 0.8 eV less than the first, on average. That is, roughly and within bounds of our own, how much more weakly a molecule could bind and still be taken up and stay at 200 °C.", "molecules": 8, "per_nm2": 5.4, "count_by_each_method_among_the_listed_coverages": {"r²SCAN+rVV10": 8, "rev-vdW-DF2": 8, "optB88-vdW": 8, "RPBE": 6}}, "values": [{"quantity": "the energy of adding the first molecule", "eV": {"r²SCAN+rVV10": -1.39, "rev-vdW-DF2": -0.95, "optB88-vdW": -1.07, "RPBE": 0.04}, "agreement": "The slab's 3 methods with dispersion agree on the sign, and span 0.44 eV, or 32% of r²SCAN+rVV10's value. RPBE, without dispersion, has the opposite sign to r²SCAN+rVV10."}, {"quantity": "the mean energy of adding a molecule, up to the full layer", "eV": {"r²SCAN+rVV10": -1.25, "rev-vdW-DF2": -0.83, "optB88-vdW": -1.02, "RPBE": 0.51}, "agreement": "The slab's 3 methods with dispersion agree on the sign, and span 0.42 eV, or 34% of r²SCAN+rVV10's value. RPBE, without dispersion, has the opposite sign to r²SCAN+rVV10."}], "notes": ["On a 3×3 mesh of k-points, r²SCAN+rVV10 moves the first molecule's energy by -0.01 eV (0%).", "On a 3×3 mesh of k-points, r²SCAN+rVV10 moves the full layer's mean energy by -0.01 eV (1%)."], "structure": {"about": "The full layer as r²SCAN+rVV10 relaxed it, in Å, without the hydrogens on carbon. The vacuum lies along +z.", "cell_in_the_plane": [[13.08, 0.0], [-6.54, 11.33]], "molecules": ["C 9.47 3.66 15.94; S 8.56 2.29 15.30; O 7.19 2.46 15.73; O 8.66 2.46 13.76; O 9.23 1.09 15.72", "C 9.21 8.76 16.02; S 7.81 9.01 14.97; O 8.28 10.00 13.95; O 7.50 7.74 14.28; O 6.75 9.47 15.82", "C 10.19 -3.03 16.03; S 8.85 -2.71 14.93; O 7.67 -2.52 15.72; O 9.29 -1.53 14.14; O 8.73 -3.89 14.01", "C 2.87 2.59 15.97; S 1.99 4.01 15.40; O 2.70 5.18 15.87; O 2.04 3.93 13.86; O 0.63 3.87 15.87", "C -1.27 6.31 16.32; S -1.67 6.28 14.61; O -3.12 6.36 14.42; O -0.98 7.45 14.04; O -1.13 5.01 14.07", "C -0.92 11.22 16.35; S -0.95 11.27 14.60; O -1.69 12.47 14.18; O 0.44 11.29 14.15; O -1.65 10.05 14.15", "C 12.29 1.10 16.36; S 12.34 1.13 14.61; O 13.75 1.23 14.20; O 11.71 -0.11 14.13; O 11.58 2.32 14.16", "C 5.80 5.18 16.36; S 5.78 5.10 14.61; O 5.06 3.88 14.20; O 5.08 6.31 14.14; O 7.19 5.05 14.17"], "atoms_of_the_face_that_they_are_bonded_to": "Cu -1.44 4.97 12.08; Cu -1.47 2.49 12.14; Cu 0.73 3.76 12.18; Cu 2.89 5.01 12.18; Cu 0.76 1.24 12.15; Cu 5.07 3.75 12.15; Cu 7.30 5.04 12.14; Cu -5.81 10.06 12.13; Cu 5.03 1.27 12.13; Cu 7.24 2.50 12.16; Cu 9.44 3.76 12.14; Cu -1.50 10.03 12.10; Cu 7.24 -0.03 12.14; Cu 9.43 1.22 12.17; Cu -1.44 7.56 12.07; Cu 2.89 10.03 12.18; Cu 11.60 -0.08 12.12; Cu 2.88 7.52 12.13; Cu 5.05 6.32 12.12; Cu 7.27 7.56 12.23"}, "run_times": ["search for a layer's packing with the learned potential PET-MAD and D3(BJ), 9 runs (116 to 180 atoms): 188 to 1,292 s each on 32 vCPUs (AMD EPYC, Intel Xeon).", "r²SCAN+rVV10 relaxation, with the learned potential PET-MAD choosing the steps, 3 runs (108 to 164 atoms): 108 to 281 s each on 16 vCPUs (AMD EPYC, Intel Xeon).", "r²SCAN+rVV10 single point, with a search for lower electronic states, 12 runs (108 to 180 atoms): 1,000 to 2,008 s each on 16 vCPUs (AMD EPYC, Intel Xeon).", "anneals by molecular dynamics, and relaxations with a learned potential, and not DFT, 9 runs (116 to 180 atoms): 154 to 200 s each on one shared H100.", "r²SCAN+rVV10 start of a relaxation, with the learned potential PET-MAD choosing the steps, 44 runs (116 to 180 atoms): 120 to 582 s each on 16 vCPUs (AMD EPYC, Intel Xeon).", "r²SCAN+rVV10 relaxation of a molecule in the DFT code, with the learned potential PET-MAD choosing the steps, 2 runs (2 to 9 atoms): 11 to 33 s each on 8 vCPUs (AMD EPYC).", "r²SCAN+rVV10 single point of a molecule in the DFT code, with a search for lower electronic states, 2 runs (2 to 9 atoms): 20 to 40 s each on 8 vCPUs (AMD EPYC).", "search for a layer's weakest molecule with the learned potential PET-MAD and D3(BJ) (172 atoms): 183 s on 16 vCPUs (Intel Xeon).", "rev-vdW-DF2 single point, with a search for lower electronic states, 11 runs (108 to 180 atoms): 419 to 1,009 s each on 16 vCPUs (AMD EPYC, Intel Xeon).", "optB88-vdW single point, with a search for lower electronic states, 11 runs (108 to 180 atoms): 617 to 1,038 s each on 16 vCPUs (AMD EPYC, Intel Xeon).", "RPBE single point, with a search for lower electronic states, 11 runs (108 to 180 atoms): 511 to 1,059 s each on 16 vCPUs (AMD EPYC, Intel Xeon).", "rev-vdW-DF2 single point of a molecule in the DFT code, with a search for lower electronic states, 2 runs (2 to 9 atoms): 18 to 30 s each on 8 vCPUs (AMD EPYC).", "optB88-vdW single point of a molecule in the DFT code, with a search for lower electronic states, 2 runs (2 to 9 atoms): 16 to 35 s each on 8 vCPUs (AMD EPYC).", "RPBE single point of a molecule in the DFT code, with a search for lower electronic states, 2 runs (2 to 9 atoms): 9 to 17 s each on 8 vCPUs (AMD EPYC, Intel Xeon).", "r²SCAN+rVV10 single point, with a search for lower electronic states, 3 runs (108 to 172 atoms): 909 to 2,219 s each on 32 vCPUs (AMD EPYC, Intel Xeon)."]}